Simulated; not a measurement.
{"formula": "VCrMn2", "space_group": "Fm-3m", "property": "relaxed structure and formation energy", "method": {"name": "r²SCAN", "program": "dft", "known_error": "On magnetic metals in our tests, it missed measured formation enthalpies by 0.08 eV per atom and volumes by 2% on average. Its competing phases and elements may have used any of our builds. Put on one zero, their energies agreed within 0.13 meV per atom in nine of ten, but about one magnetic run in fifty ended in another state."}, "notes": ["A learned potential took the relaxation's first steps, and DFT finished it. No distortion of lower symmetry was looked for, except any that an order of spins or orbitals brings, so the crystal may be unstable against one.", "The hull is built from a list of measured and predicted phases of these elements, in the same method. Most of those were relaxed by a learned potential and then loosely by DFT, which in a few left the potential's cell as it was.", "In our tests the cohesive energies of 22 transition metals missed by 0.4 eV per atom on average, and a compound carries its elements' errors in proportion.", "The states at the Fermi level are averaged over about 0.1 eV.", "The formation energy is relative to bcc V, antiferromagnetic bcc Cr and antiferromagnetic δ-Mn (lower in r²SCAN than its usual form).", "Our list of phases has no other structure of this formula, so none was compared.", "r²SCAN puts the magnetic metals Cr, Fe and Co too low in energy beside many of their compounds, so one that has been made can seem unstable, most of all where that element is among its competing phases. In our tests, the formation energies of CoSb, Co₂P, Zr₂Co, HfCo₂, FeGe, FeSi and Cr₃Si lay about 0.1 to 0.2 eV per atom above measured ones, but those of Pt's alloys with Cr or Fe (CrPt₃, FePt, FePt₃ and Fe₃Pt) lay about as far below.", "r²SCAN can give a metal moments that are too large, or that the real one lacks, and can choose the wrong order.", "r²SCAN's large moments on Mn made several metals' volumes over 5% too large in our tests."], "structure": {"cell": {"a": 6.05}, "sites": [["V", "4a", 0, 0, 0], ["Cr", "4b", 0.5, 0.5, 0.5], ["Mn", "8c", 0.25, 0.25, 0.25]], "relaxed_in": "r²SCAN", "before_relaxation": {"source": "a calculated one from the Alexandria database", "space_group": "Fm-3m", "cell": {"a": 5.691}, "sites": [["V", "4a", 0, 0, 0], ["Cr", "4b", 0.5, 0.5, 0.5], ["Mn", "8c", 0.25, 0.25, 0.25]]}}, "values": {"formation_energy_eV_per_atom": -0.146, "energy_above_hull_meV_per_atom": 0, "cohesive_energy_eV_per_atom": 3.8, "band_gap_eV": 0.0, "states_at_fermi_level_per_eV_per_atom": 0.29, "unenhanced_sommerfeld_coefficient_mJ_per_K2_per_mol_of_atoms": 0.69, "density_g_per_cm3": 6.38, "volume_Å3_per_atom": 13.84, "magnetic_order": "ferrimagnetic", "kind_of_order_is_decided_in_this_method": true, "net_moment_μB_per_formula_unit": 1.0, "dimensions_of_bonding": 3, "is_polar": false, "nearest_neighbours_Å": {"Cr–Mn": 2.62, "V–Mn": 2.62}, "neighbours": {"V": "8 Mn at 2.62 Å and 6 Cr at 3.02 Å", "Cr": "8 Mn at 2.62 Å and 6 V at 3.02 Å", "Mn": "4 Cr at 2.62 Å, 4 V at 2.62 Å and 6 Mn at 3.02 Å"}, "lowest_mixture_of_other_formulas": [{"formula": "VMn2", "space_group": "I4/mmm", "share_of_atoms": 0.75, "formation_energy_eV_per_atom": -0.161, "structure_is_by_analogy": true}, {"formula": "Cr", "share_of_atoms": 0.25}], "energy_above_that_mixture_meV_per_atom": -25}, "run_times": {"relaxation_and_ground_state": ["The learned potential PET-OMat, first guess at the structure, which DFT may not use (4 atoms): 10 s on 4 vCPUs (Intel Xeon).", "r²SCAN single point (4 atoms, 6×6×6 k-mesh, spin-polarised): 11 s on 4 vCPUs (Intel Xeon).", "r²SCAN relaxation, 2 runs (4 atoms, spin-polarised): 13 s (9×9×9 k-mesh, 4 steps) and 19 s (1,024 k-points, 7 steps) on 4 vCPUs (Intel Xeon).", "r²SCAN relaxation, 4 runs (spin-polarised): from 6 s (4 atoms, 16×16×16 k-mesh, 5 steps) to 31 s (8 atoms, 360 k-points, 15 steps) on 16 vCPUs, summing to 74 s.", "r²SCAN single point, 10 runs (spin-polarised, light settings): from 8 s (4 atoms, 9×9×9 k-mesh) to 28 s (8 atoms, 512 k-points) on 4 vCPUs (Intel Xeon), summing to 2.4 min.", "r²SCAN single point (8 atoms, 800 k-points, spin-polarised): 19 s on 16 vCPUs (Intel Xeon).", "r²SCAN single point with band energies, 3 runs (4 atoms, 16×16×16 k-mesh, spin-polarised): from 14 s (bands at 11 k-points) to 23 s (bands at 132 k-points) on 4 vCPUs (Intel Xeon), summing to 54 s.", "Together these used 41 vCPU-minutes."]}}